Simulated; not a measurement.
{"formula": "Mo2O5", "space_group": "Pmmn", "property": "Bader charges", "method": {"name": "r²SCAN+U+rVV10 (U = 2.7 eV on Mo), with Bader's analysis of the density", "program": "our DFT code", "known_error": "In our tests on over 100 crystals, our DFT code's and VASP's mean charges of an element differed by 0.01 e in the median, and by about 0.3 e at most, in perchlorates, where our DFT code's match a calculation with all the electrons."}, "notes": ["Sites are numbered by element in the order of the structure's list, and are given only where an element's atoms differ by 0.05 e or more.", "A Bader charge is not an oxidation state: in a salt it's usually smaller, and in an alloy it also counts how the atoms share the space.", "Our own script averages the atoms' charges, and gives any maximum of the density on a bond between two like atoms of a non-metal or metalloid to those atoms.", "The remaining notes are on the crystal's structure and ground state.", "r²SCAN+U+rVV10 can choose the wrong magnetic order, or give one to a crystal that really has none.", "A U can give moments to a compound with one d electron that really has none, as it does the metal SrVO₃, and VO₂, whose ions really pair."], "caution": "The crystal's structure or ground state is in some doubt; see the notes after the results.", "values": {"mean_charges_e": {"Mo": 2.63, "O": -1.05}, "charges_of_unlike_sites_e": {"O1": -1.07, "O2": -0.94, "O3": -1.16}, "mean_basin_volumes_Å3": {"Mo": 10.2, "O": 14.4}}, "structure": {"origin_choice": 2, "cell": {"a": 3.867, "b": 12.201, "c": 4.031}, "sites": [["Mo", "4e", 0.25, 0.0984, 0.1066], ["O", "2a", 0.25, 0.25, 1.018], ["O", "4e", 0.25, 0.0972, 0.5287], ["O", "4e", 0.25, 0.5677, 0.9937]], "relaxed_in": "r²SCAN+U+rVV10 (U = 2.7 eV on Mo)", "starting_structure": "a calculated one from the Materials Project"}, "ground_state": {"method": "r²SCAN+U+rVV10", "program": "our DFT code", "energy_above_hull_meV_per_atom": 63, "magnetic_order": "antiferromagnetic"}, "notes_on_the_results": {"notes": ["The basins leave out 3% of the cell, where the density is under 0.001 electrons per bohr³.", "The remaining notes are on the crystal's structure and ground state.", "The crystal's strongest bonds, judged by their lengths, formed layers before its relaxation, and now form a three-dimensional network.", "A U works against bonds between atoms of Mo or W, and favours moments in their place. In this crystal, atoms of Mo or W have moments, and their polyhedra share edges or faces. Not all such neighbours really bond. But if these do, their moments, their couplings and the gap may be false, and a form with shorter bonds may be more stable. An oxide may also seem much more stable than it is: of 36 with such moments, the U lowered the energy above the hull in 28, and by over 100 meV per atom in 11.", "The gap in r²SCAN+U+rVV10 may be too narrow, but a U on Mo or W can also open a gap in a crystal that is really a metal."]}, "run_times": {"this_property": ["Our DFT code, r²SCAN+U+rVV10 single point with Bader charges (14 atoms, 196 k-points, spin-polarised): 25 s on 16 vCPUs (AMD EPYC)."]}}